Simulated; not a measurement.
{"formula": "Sc2ZrRu5B2", "space_group": "P4/mbm", "property": "plasma frequency and Fermi velocity", "method": {"name": "r²SCAN", "program": "The DFT code and BoltzTraP2 26.3.1", "known_error": "In our tests on 28 metals, its plasma frequencies missed the measured ones by 13% in the median and were mostly too high, most of all in the magnets Fe and FeSn, at 1.7 and 2.6 times the measured."}, "notes": ["BoltzTraP2 interpolated the bands from 3454 irreducible k-points. The sums over the Fermi surface are at 300 K, without spin–orbit coupling. The plasma frequency is Drude's, unscreened. All electrons are taken to have one mean free path λ, which isn't calculated. Correlations that make electrons heavier are left out."], "structure": {"cell": {"a": 9.495, "c": 3.084}, "sites": [["Sc", "4g", 0.1737, 0.6737, 0], ["Zr", "2a", 0, 0, 0], ["Ru", "2c", 0, 0.5, 0.5], ["Ru", "8j", 0.0735, 0.2205, 0.5], ["B", "4g", 0.3784, 0.8784, 0]], "relaxed_in": "r²SCAN", "starting_structure": "a calculated one from the Alexandria database"}, "values": {"plasma_frequency_eV": 3.59, "rms_fermi_velocity_1e5_m_per_s": 3.27, "resistivity_times_mean_free_path_1e-16_ohm_m2": 14.8, "lowest_plasma_frequency_eV": 2.51, "highest_plasma_frequency_eV": 5.11, "resistivity_times_mean_free_path_along_best_axis_1e-16_ohm_m2": 8.45, "resistivity_times_mean_free_path_along_worst_axis_1e-16_ohm_m2": 23.6}, "ground_state": {"method": "r²SCAN", "program": "dft", "energy_above_hull_meV_per_atom": 71, "magnetic_order": "none"}, "notes_on_the_results": {"notes": ["The plasma frequency is 2.51 eV in the ab plane and 5.11 along c, with a root mean square of 3.59. On their own k-mesh, these sums have 0.64 states per eV and atom at the Fermi level.", "The resistivity times λ is 23.6 × 10⁻¹⁶ Ω m² in the ab plane and 8.45 along c, with a harmonic mean of 14.8."]}, "run_times": {"this_property": ["r²SCAN single point with band energies, 16 runs (20 atoms, 162 k-points): from 12 s (bands at 42 k-points) to 95 s (bands at 658 k-points) on 16 vCPUs, summing to 15 min.", "BoltzTraP2, band interpolation and Boltzmann transport, 5 runs (20 atoms): from 3 s (13 bands, 42 irreducible k-points) to 16 s (14 bands, 1,316 irreducible k-points) on 4 vCPUs, summing to 31 s.", "BoltzTraP2, band interpolation and Boltzmann transport (20 atoms, 14 bands, 3,454 irreducible k-points): 64 s on 32 vCPUs (AMD EPYC).", "Together these used 4.7 vCPU-hours."]}}